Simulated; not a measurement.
{"step": "Ti(CH3)* → Ti(CH2)* + H*", "face": "TiN(100)", "about": "Part of a network of reactions for the thermal atomic layer deposition of TiN on itself. The slab was cut from the crystal at rev-vdW-DF2's lattice (a = 4.230 Å), and is 6.4 Å thick, with its lowest 50% of atoms held and N and Ti outermost. In rev-vdW-DF2 it had the lowest surface energy of 6 endings with the film's own formula, of 6 low-index faces that aren't polar, each in its smallest cell. In rev-vdW-DF2's tests of this slab with Cl, CO and an adatom, a finer k-mesh than the energies' moved an energy of adsorption by up to 0.03 eV (1.4%), a wider cell (where the site was the same) by 0.010 eV (0.5%), and more held layers by 0.12 eV (6.2%), where the percentages are of those energies' mean size. Its low work function can bring the program's warning of density in the vacuum, but 7.5 Å more vacuum moved the energies of NH₃, NH₂ and Br by under 0.001 eV (0.1% of their binding). Vibrations are taken on a rigid slab, so by the reduced mass the stretch of a bond to one of its N, other than H's, can be a quarter or more too low.", "method": "Plane-wave PAW DFT in our DFT code. rev-vdW-DF2 made the structures and vibrations, from starts that learned potentials proposed, and r²SCAN+rVV10, optB88-vdW and RPBE are single points on those structures. optB88-vdW is close kin to rev-vdW-DF2, so their agreement shows little, and RPBE has no dispersion, so it binds large fragments too weakly. A star marks what is adsorbed. Each fragment is alone in its cell on a clean face, where a film that grows is crowded and rough. Energies are electronic, with no zero-point energy unless they say so. The slab is Ti48N48, with its lowest 48 atoms held, in a cell of 1.07 nm² by 22.5 Å, with a dipole correction. Its k-mesh is 2×2 shifted for structures and 3×3 for energies, which are extrapolated from a Gaussian smearing of 0.2 eV. Each energy had a search for lower electronic states. rev-vdW-DF2's also tested for a magnet, and the other methods have spin only where it found one. Wavenumbers are with the slab held still, so by the reduced mass the stretch of a bond to one of its atoms is too low, by up to about half where that atom is much the lighter. Reactants and products are each at their lowest found, and apart, from runs that aren't among those timed here. Atoms count as bonded within 1.22 times the sum of their covalent radii plus 0.1 Å, and hollows of different stacking aren't told apart.", "search": "The learned potential PET-MAD began 18 scans and 40 guesses with the bonds half made, and refined the lowest, which it also tried at 24 other places. Another learned potential climbed from 32 copies of the lowest tops. DFT tried 1 of the lowest paths, and a lower one may exist. Moves between sites and conformers are taken to be faster than the step. One calculator jumped between all these structures, which is the likely cause of any warning on its trajectory's energy.", "known_errors": ["Against 15 barriers of small molecules on Ru, Rh, Ir and NiAl, derived from measurements (three are those of functionals that match molecular beams, one of them RPBE), the mean absolute error was 0.41 eV (46% of the mean size) in rev-vdW-DF2, 0.50 (55%) in r²SCAN+rVV10, 0.35 (39%) in optB88-vdW and 0.16 (18%) in RPBE. On average rev-vdW-DF2 put the 7 from the gas 0.56 eV (77%) too low, the 5 splittings on the surface 0.29 eV (31%) too low and the 3 recombinations 0.28 eV (22%) too high. In rev-vdW-DF2, 29 differences between them of over 0.2 eV (0.87 on average) were 58% off, and 86% had the right sign. So rev-vdW-DF2 missed our pass mark (0.2 eV and 25%, with differences under 50% off and 85% right in sign). RPBE met it. Trends between faces are barely tested. No measured case had a halogen, a precursor or a large ligand, or was on Mo or a silicide.", "In all 26 whole reactions that were checked against tabulated enthalpies (of metal halides, carbonyls and RuO₄), all four methods put the way from the gaseous precursor to the film too far uphill, by a mean 1.6 to 1.9 eV a molecule (47% to 57% of the mean size). Their spread doesn't show this error, and how it's shared among the steps is unknown.", "A random 162 steps were searched again on PET-MAD alone, about three times as hard and from another seed. In rev-vdW-DF2 its top was over 0.1 eV lower (about 14% of a typical barrier) in 24, and that much higher in 11. Only 10 of the lower ones were converged saddles that lead to the products, and those were at most 0.5 eV lower.", "As a test of the program alone, VASP made r²SCAN+rVV10 single points on the same structures for 1099 steps of smaller fragments without spin. Its barriers differed from our DFT code's by a mean 0.004 eV (0.6% of their mean size), and by at most 0.03."], "outcome": "The top is a saddle that was converged on DFT's forces, with a negative curvature along its mode. DFT relaxations from its two sides gave the structures before and after it. Those could stop at 0.05 eV/Å, so either may be a shelf and no true minimum.", "top_above_the_reactants_eV": {"rev-vdW-DF2": 0.59, "r²SCAN+rVV10": 0.64, "optB88-vdW": 0.62, "RPBE": 0.64, "range": "0.05 eV, 8% of their mean size (0.05 eV without RPBE)"}, "reaction_energy_eV": {"rev-vdW-DF2": 0.85, "r²SCAN+rVV10": 0.82, "optB88-vdW": 0.76, "RPBE": 0.83, "range": "0.09 eV, 11% of their mean size (0.09 eV without RPBE)", "signs": "agree"}, "rates": {"about": "By transition-state theory, at kT/h over the highest in free energy of the top and the two sides, with no tunnelling, diffusion or count of equivalent paths. Where two fragments meet, a constant is per site, and is to be multiplied by both coverages. The adsorbate's atoms vibrate harmonically on a rigid slab, with imaginary modes and those under 50 cm⁻¹ raised to that, which understates the entropy of what is loosely bound.", "°C": [200, 300, 400], "forward": {"rev-vdW-DF2_zero_point_change_to_the_top_eV": -0.12, "rev-vdW-DF2_prefactor_over_the_top_at_300_°C_per_s": "2.2e+12", "log10_rate_constant_per_s": {"rev-vdW-DF2": [5.7, 7.1, 8.1], "r²SCAN+rVV10": [6.1, 7.4, 8.4], "optB88-vdW": [6.7, 7.9, 8.6], "RPBE": [5.9, 7.3, 8.3], "range": [1.0, 0.8, 0.5], "range_without_RPBE": [1.0, 0.8, 0.5]}}, "backward": {"rev-vdW-DF2_zero_point_change_to_the_top_eV": 0.04, "rev-vdW-DF2_prefactor_over_the_top_at_300_°C_per_s": "1.9e+12", "log10_rate_constant_per_s": {"rev-vdW-DF2": [13.0, 13.1, 13.1], "r²SCAN+rVV10": [13.0, 13.1, 13.1], "optB88-vdW": [13.0, 13.1, 13.0], "RPBE": [13.0, 13.1, 13.1], "range": [0.0, 0.0, 0.1], "range_without_RPBE": [0.0, 0.0, 0.1]}}}, "in_rev-vdW-DF2": {"apart": {"Ti(CH3)*": "Ti to 1 N and 4 Ti; C to 1 Ti", "Ti(CH2)*": "Ti to 1 N and 4 Ti; C to 1 Ti", "H*": "H to 1 Ti"}, "along_the_path": {"before": {"eV_against_the_top_on_the_structures_mesh": -0.6, "parting_C2–H4_Å": 1.12, "bonded": "Ti to 1 N and 4 Ti; C to 1 Ti"}, "top": {"eV_against_the_top_on_the_structures_mesh": 0.0, "parting_C2–H4_Å": 1.56, "bonded": "Ti to 1 N and 4 Ti; C to 1 Ti"}, "after": {"eV_against_the_top_on_the_structures_mesh": -0.82, "parting_C2–H4_Å": 3.05, "bonded": "Ti to 1 N and 4 Ti; C to 1 Ti; H to 1 Ti"}}, "at_the_top": {"bonds_to_the_slab_Å": {"Ti1–N(s)": [1.91], "Ti1–Ti(s)": [2.87, 2.94, 2.94, 3.02], "C2–Ti(s)": [2.4]}, "own_bonds_Å": {"Ti1–C2": 1.92, "Ti1–H3": 2.06, "C2–H3": 1.15, "Ti1–H4": 1.76, "C2–H5": 1.1}, "bader_charge_e": 0.1, "bader_charges_e": {"Ti1": 1.05, "C2": -0.65, "H3": -0.07, "H4": -0.26, "H5": 0.03}, "work_function_eV": {"clean": 3.17, "with_it": 3.18}, "d_band_centre_of_the_bonded_atoms_when_clean_eV": 0.79, "moment_of_the_cell_μB": 0.32, "largest_move_of_a_slab_atom_Å": 0.15, "wavenumbers_cm-1": "1012i 117 142 192 270 330 454 602 642 734 817 1344 1623 2551 3040", "structure_Å": "Ti1 0.00 0.00 1.88; C2 0.02 -1.87 2.30; H3 0.75 -1.49 3.09; H4 -1.33 -1.14 2.04; H5 -0.34 -2.87 2.57; Ti(s) -0.35 2.13 -0.11; Ti(s) 2.23 0.39 -0.11; Ti(s) -2.06 -0.48 -0.06; Ti(s) 0.52 -2.18 -0.02; N(s) 0.08 -0.02 -0.02"}}, "notes": ["In rev-vdW-DF2, r²SCAN+rVV10, optB88-vdW, RPBE the top lies below the reactants or the products, so the barrier is only the rise to the higher of those."], "doubts": ["Some of these results are doubtful; see the notes after them."], "notes_on_the_results": {"doubts": ["The top had the program's warning on its electronic state: unconfirmed state."]}, "run_times": ["a search for a fragment's poses with the learned potential PET-MAD (101 atoms): 218 s on 16 vCPUs (Intel Xeon).", "a search for a step's saddles with the learned potential PET-MAD (101 atoms): 328 s on 16 vCPUs (Intel Xeon).", "rev-vdW-DF2 search for a saddle and its ends in our DFT code, with the learned potential PET-MAD choosing the steps (101 atoms): 4,516 s on 16 vCPUs (Intel Xeon).", "rev-vdW-DF2 relaxation of a slab in our DFT code (96 atoms): 72 s on 16 vCPUs (Intel Xeon).", "rev-vdW-DF2 single point on a slab in our DFT code, with a search for lower electronic states, 2 runs (96 atoms): 50 to 317 s each on 16 vCPUs (AMD EPYC, Intel Xeon).", "r²SCAN+rVV10 single point on a slab in our DFT code, with a search for lower electronic states (96 atoms): 131 s on 16 vCPUs (AMD EPYC).", "optB88-vdW single point on a slab in our DFT code, with a search for lower electronic states (96 atoms): 105 s on 16 vCPUs (Intel Xeon).", "RPBE single point on a slab in our DFT code, with a search for lower electronic states (96 atoms): 47 s on 16 vCPUs (Intel Xeon).", "searches for saddles and their ends with a learned potential, and not DFT (101 atoms): 15 s on one shared H100.", "rev-vdW-DF2 single point on a slab in our DFT code, with a search for lower electronic states (101 atoms): 891 s on 32 vCPUs (Intel Xeon).", "r²SCAN+rVV10 single point on a slab in our DFT code, with a search for lower electronic states (101 atoms): 1,434 s on 32 vCPUs (Intel Xeon).", "optB88-vdW single point on a slab in our DFT code, with a search for lower electronic states (101 atoms): 2,046 s on 32 vCPUs (Intel Xeon).", "RPBE single point on a slab in our DFT code, with a search for lower electronic states (101 atoms): 416 s on 32 vCPUs (Intel Xeon).", "rev-vdW-DF2 force constants of an adsorbate by finite differences in our DFT code (101 atoms): 1,625 s on 16 vCPUs (Intel Xeon)."]}